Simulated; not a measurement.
{"formula": "La3Ru2Ga4", "space_group": "C2/m", "property": "Bader charges", "method": {"name": "r²SCAN, with Bader's analysis of the density", "program": "our DFT code", "known_error": "In our tests on over 100 crystals, our DFT code's and VASP's mean charges of an element differed by 0.01 e in the median, and by about 0.3 e at most, in perchlorates, where our DFT code's match a calculation with all the electrons."}, "notes": ["Sites are numbered by element in the order of the structure's list, and are given only where an element's atoms differ by 0.05 e or more.", "A Bader charge is not an oxidation state: in a salt it's usually smaller, and in an alloy it also counts how the atoms share the space.", "Our own script averages the atoms' charges, and gives any maximum of the density on a bond between two like atoms of a non-metal or metalloid to those atoms.", "Electrons between the atoms, as in an electride, count as an atom's unless the density has a maximum there."], "values": {"mean_charges_e": {"La": 1.35, "Ru": -1.0, "Ga": -0.51}, "charges_of_unlike_sites_e": {"Ga1": -0.27, "Ga2": -0.75}, "mean_basin_volumes_Å3": {"La": 23.2, "Ru": 22.2, "Ga": 21.6}}, "structure": {"cell": {"a": 10.51, "b": 4.633, "c": 8.387, "beta": 101.21}, "sites": [["La", "2a", 0, 0, 0], ["La", "4i", 0.3838, 0, 0.3057], ["Ru", "4i", 0.3132, 0, 0.6284], ["Ga", "4i", 0.1052, 0, 0.4137], ["Ga", "4i", 0.2853, 0, 0.9147]], "relaxed_in": "r²SCAN", "starting_structure": "a calculated one from the Alexandria database"}, "ground_state": {"method": "r²SCAN", "program": "our DFT code", "energy_above_hull_meV_per_atom": 71, "magnetic_order": "none"}, "run_times": {"this_property": ["Our DFT code, r²SCAN single point with Bader charges (9 atoms, 480 k-points): 14 s on 16 vCPUs (AMD EPYC)."]}}